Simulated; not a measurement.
{"formula": "Pd2PtSi", "space_group": "Fmmm", "property": "relaxed structure and formation energy", "method": {"name": "r²SCAN", "program": "our DFT code", "known_error": "On alloys and other crystals with few anions or none in our tests, it missed measured formation enthalpies by 0.05 eV per atom and volumes by 1.5% on average. Its competing phases and elements may have used any of our builds. Put on one zero, their energies agreed within 0.13 meV per atom in nine of ten, but about one magnetic run in fifty ended in another state."}, "notes": ["A learned potential took the relaxation's first steps, and DFT finished it. No distortion of lower symmetry was looked for, except any that an order of spins or orbitals brings, so the crystal may be unstable against one.", "The values with spin–orbit coupling rest on a further run, with no atom moved. All the others leave it out. In our tests on six compounds, our DFT code and VASP differed by 0.01 eV per atom on average in the coupling's effect on the formation energy.", "The hull is built from a list of measured and predicted phases of these elements, in the same method. Most of those were relaxed by a learned potential and then loosely by DFT, which in a few left the potential's cell as it was.", "In our tests the cohesive energies of 22 transition metals missed by 0.4 eV per atom on average, and a compound carries its elements' errors in proportion.", "The states at the Fermi level are averaged over about 0.1 eV.", "A label such as Pd1 counts that element's sites, in the structure's order.", "The formation energy is relative to fcc Pd (ferromagnetic in r²SCAN, unlike the real metal; the moments lower that metal by about 10 meV per Pd atom), fcc Pt and diamond Si.", "Our list of phases has no other structure of this formula, so none was compared."], "values": {"formation_energy_eV_per_atom": -0.53, "energy_above_hull_meV_per_atom": 78, "cohesive_energy_eV_per_atom": 5.17, "band_gap_eV": 0.0, "states_at_fermi_level_per_eV_per_atom": 0.19, "unenhanced_sommerfeld_coefficient_mJ_per_K2_per_mol_of_atoms": 0.44, "density_g_per_cm3": 12.51, "volume_Å3_per_atom": 14.47, "magnetic_order": "none", "formation_energy_with_spin_orbit_eV_per_atom": -0.515, "band_gap_with_spin_orbit_eV": 0.0, "states_at_fermi_level_with_spin_orbit_per_eV_per_atom": 0.19, "dimensions_of_bonding": 3, "is_polar": false, "nearest_neighbours_Å": {"Pt–Si": 2.39, "Pd–Si": 2.41}, "neighbours": {"Pd1": "4 Si at 2.73 Å, 4 Pd at 2.79 Å and 4 Pt at 2.79 Å [distorted cuboctahedron]", "Pd2": "2 Si at 2.41 Å (109° apart), 5 Pd at 2.79 Å and 4 Pt (2 at 2.80 and 2 at 2.85 Å)", "Pt": "2 Si at 2.39 Å (107° apart), 8 Pd (4 at 2.79, 2 at 2.80 and 2 at 2.85 Å) and 1 Pt at 2.83 Å", "Si": "2 Pt at 2.39 Å and 6 Pd (2 at 2.41 and 4 at 2.73 Å)"}, "shortest_distances_of_other_pairs_Å": {"Si–Si": 3.84}, "lowest_mixture_of_other_formulas": [{"formula": "Pd3Si", "space_group": "Pnma", "share_of_atoms": 0.636, "formation_energy_eV_per_atom": -0.608, "structure_is_from": "the Materials Project"}, {"formula": "Pt5Si2", "space_group": "I4/m", "share_of_atoms": 0.318, "formation_energy_eV_per_atom": -0.69, "structure_is_from": "our own calculations"}, {"formula": "PdPt", "space_group": "R-3m", "share_of_atoms": 0.045, "formation_energy_eV_per_atom": -0.04, "structure_is_from": "the Materials Project"}], "energy_above_that_mixture_meV_per_atom": 78}, "structure": {"cell": {"a": 7.688, "b": 7.751, "c": 7.772}, "sites": [["Pd", "8f", 0.25, 0.25, 0.25], ["Pd", "8h", 0, 0.1803, 0], ["Pt", "8g", 0.3161, 0, 0], ["Si", "8i", 0, 0, 0.2525]], "relaxed_in": "r²SCAN", "before_relaxation": {"source": "a calculated one from the Alexandria database", "space_group": "Fmmm", "cell": {"a": 7.757, "b": 7.787, "c": 7.849}, "sites": [["Pd", "8f", 0.25, 0.25, 0.25], ["Pd", "8h", 0, 0.1819, 0], ["Pt", "8g", 0.3149, 0, 0], ["Si", "8i", 0, 0, 0.2528]]}}, "notes_on_the_results": {"notes": ["No lower state came from starting with parallel spins.", "Its electrons could fill whole bands, but these overlap the next by at least 0.79 eV."]}, "run_times": {"relaxation_and_ground_state": ["The learned potential PET-MAD, first guess at the structure, which DFT may not use (8 atoms): 15 s on 4 vCPUs (AMD EPYC).", "Our DFT code, r²SCAN single point, 5 runs (8 atoms): from 9 s (75 k-points, spin-polarised) to 21 s (9×9×9 k-mesh) on 4 vCPUs (AMD EPYC), summing to 69 s.", "Our DFT code, r²SCAN relaxation, 2 runs (8 atoms): 9 s (7×7×7 k-mesh, 6 steps) and 11 s (9×9×9 k-mesh, 4 steps) on 16 vCPUs (AMD EPYC).", "Our DFT code, r²SCAN single point with band energies (8 atoms, 7×7×7 k-mesh, bands at 280 k-points): 11 s on 16 vCPUs (AMD EPYC).", "Our DFT code, r²SCAN single point with density of states (8 atoms, 6×6×6 k-mesh, 12×12×12 k-mesh for the density of states): 9 s on 16 vCPUs (AMD EPYC).", "Our DFT code, r²SCAN+SOC single point with density of states (8 atoms, 6×6×6 k-mesh, 12×12×12 k-mesh for the density of states): 18 s on 16 vCPUs (AMD EPYC).", "Together these used 21 vCPU-minutes."]}}